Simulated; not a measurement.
{"material": "amorphous Si₄₆N₂₈B₁₅C₁₁ at 2.865 g/cm³", "nominal_atomic_percent": {"B": 15.0, "C": 11.0, "N": 28.0, "Si": 46.0}, "how_its_cells_were_made": "Learned potentials (NEPs) cooled 6 melts of about 100 atoms (starting temperature 3700 to 4300 K) at 8.1 to 38 K/ps, at the stated density. Of several coolings of each, the amorphous one of lowest energy was annealed by the learned potential PET-MAD. The amorphous ones were 6 from NEP89. VASP, in r²SCAN+rVV10 without spin, then relaxed each glass's atoms at 0 K. Springs hindered gas molecules from forming while it was hot. The density is an input. So fast a quench leaves far more dangling bonds than a real film has, and the composition may really crystallise or unmix.", "cell": "Number 2 of 6. One cell's values scatter about the glass's.", "atoms_in_the_cell": {"B": 15, "C": 11, "N": 29, "Si": 47}, "structure": {"method": "A learned potential's quench, last relaxed in r²SCAN+rVV10 by our DFT code.", "cubic_cell_side_angstrom": 10.54, "positions_angstrom": {"B": [[0.56, 9.46, 4.03], [8.37, 7.38, 2.08], [9.05, 6.88, 8.0], [8.08, 5.43, 8.06], [7.11, 8.33, 1.62], [1.94, 10.18, 10.43], [5.24, 0.6, 2.79], [6.92, 1.51, 10.04], [6.28, 5.5, 7.99], [5.27, 5.56, 3.89], [8.54, 9.52, 7.29], [3.84, 2.62, 1.52], [6.81, 4.56, 0.95], [5.86, 9.82, 6.88], [6.6, 8.12, 0.01]], "C": [[10.45, 7.1, 8.57], [9.56, 9.36, 3.92], [0.43, 4.26, 7.48], [5.09, 8.86, 7.91], [1.51, 9.31, 2.79], [2.99, 3.74, 2.23], [1.33, 0.66, 0.95], [0.93, 8.9, 10.31], [9.32, 6.54, 1.09], [3.18, 0.1, 9.54], [3.99, 1.04, 1.87]], "N": [[9.43, 4.17, 9.98], [2.08, 8.76, 7.68], [4.27, 8.2, 2.1], [3.55, 7.78, 9.88], [1.52, 6.0, 0.49], [7.23, 10.27, 7.79], [1.7, 3.42, 10.23], [1.41, 4.15, 4.73], [1.16, 9.69, 5.33], [2.16, 1.49, 3.95], [8.24, 7.99, 7.47], [5.95, 0.43, 10.14], [1.45, 6.75, 5.98], [4.2, 5.74, 0.62], [3.19, 2.91, 8.06], [4.47, 2.8, 0.23], [8.86, 2.25, 7.77], [9.86, 10.02, 7.87], [2.51, 6.34, 3.19], [2.48, 5.57, 8.5], [0.07, 3.95, 1.89], [10.46, 6.31, 3.73], [5.72, 2.04, 7.47], [8.37, 4.68, 3.37], [3.1, 0.75, 6.59], [5.35, 4.58, 8.69], [0.97, 1.43, 8.66], [3.37, 8.26, 4.79], [0.44, 1.71, 6.07]], "Si": [[6.27, 9.54, 9.2], [1.39, 5.87, 4.45], [0.25, 7.07, 10.51], [7.83, 1.64, 4.68], [4.42, 1.0, 0.1], [3.81, 5.38, 2.5], [7.24, 0.97, 2.55], [7.15, 5.14, 6.19], [4.7, 3.87, 5.03], [0.83, 1.92, 10.32], [5.22, 4.35, 10.43], [5.53, 1.77, 4.4], [2.35, 0.53, 2.49], [5.46, 7.25, 7.09], [8.33, 5.37, 0.0], [9.76, 5.32, 2.5], [0.49, 8.87, 8.5], [7.22, 6.96, 9.05], [5.64, 9.18, 2.74], [6.89, 5.36, 2.74], [7.28, 1.53, 8.13], [8.48, 10.05, 5.26], [2.65, 1.27, 8.18], [0.26, 3.46, 5.83], [7.44, 2.66, 1.05], [1.06, 6.04, 7.54], [2.84, 8.07, 3.1], [0.34, 9.69, 1.31], [1.93, 3.92, 8.59], [10.23, 1.16, 7.56], [8.61, 3.8, 4.87], [9.22, 7.49, 3.95], [3.47, 9.01, 8.68], [4.73, 3.45, 7.5], [9.31, 3.91, 8.3], [1.55, 4.35, 1.11], [4.76, 7.21, 4.93], [2.63, 3.18, 3.96], [4.76, 7.54, 0.54], [7.82, 7.3, 5.81], [8.74, 9.61, 2.2], [2.09, 8.39, 5.98], [2.87, 6.26, 10.01], [4.87, 0.88, 6.37], [9.65, 3.01, 0.71], [1.76, 0.76, 5.47], [6.36, 8.98, 5.07]]}}, "density": {"method": "It's an input.", "g_per_cm3": 2.86}, "pressure": {"method": "The static pressure at that density, in r²SCAN+rVV10 by our DFT code.", "known_error": "It was within 1.5 GPa of VASP's in 19 films. It depends on the quench, and isn't a prediction of a deposited film's stress.", "gpa": 2.5}, "thermal_conductivity": {"method": "Calculated by the harmonic theory of Allen and Feldman, in r²SCAN+rVV10 without spin, by our plane-wave PAW DFT code. That relaxed the cell's atoms again at its volume, to 0.003 eV/Å, and found its force constants by perturbation theory, at 500 eV and the k-point (¼, ¼, ¼). They were interpolated to 4×4×4 wavevectors. The long-ranged forces of the Born charges are left out in this cell, where the filled and empty levels at that k-point, which may be a defect's, lie within 0.5 eV, and the levels there are smeared by 0.05 eV. A mode's diffusivity sums its couplings to the others by the heat flux, and we gave that sum's delta function a Gaussian's standard deviation of 1.7 meV, which is four spacings of the lower half of the modes. The modes have Bose–Einstein statistics, and the structure is frozen at every temperature. Anharmonicity, the long free paths of sound waves, any electrons' heat and a film's interfaces are left out.", "known_error": "It failed its check, and can read far too low. For 17 films of silicon nitride, silicon and carbon at room temperature, it gave a median 0.7 of the measured value, and 0.4 to 1.0 for eight in ten. It told them apart no better than one constant does. Hydrogenated silicon came out at a third of the measured value, and a bulk diamond-like carbon at under a tenth. Three carbon films read 0.8 to 1.5 at room temperature, and 0.4 to 0.9 at 100 K.", "cautions": ["Some of these results are doubtful; see the notes after them."], "at_300_k_w_per_m_k": 1.21, "along_x_y_and_z_at_300_k_w_per_m_k": [1.15, 1.27, 1.22], "by_temperature_w_per_m_k": {"100 K": 0.489, "150 K": 0.771, "200 K": 0.972, "250 K": 1.11, "300 K": 1.21, "400 K": 1.33, "500 K": 1.4, "600 K": 1.44}, "notes_on_the_results": {"cautions": ["In this cell, halving or doubling the Gaussian changes the value at 100 K by 18%."]}}, "run_times": ["r²SCAN+rVV10 relaxation, perturbation theory and Allen–Feldman sums in our DFT code (102 atoms): 508 s on 16 vCPUs (AMD EPYC)."]}